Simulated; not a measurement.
{"formula": "CuP2Se", "space_group": "Pbca", "property": "point defect", "of": {"defect": "Cu vacancy"}, "method": {"name": "r²SCAN+rVV10 supercell at one k-point, searched from several starting structures in PBEsol, corrected for its size, and set against HSE06's band edges", "program": "VASP 6.6.1, with our DFT code for the band edges and the permittivity, and pydefect 0.10.1 for the correction"}, "notes": ["Charges from +3 to −1 were calculated, in a supercell of 128 atoms whose images lie 12.9 Å apart. There, at one mean-value k-point, away from Γ, VASP relaxed eleven defect structures with PBEsol, and then, with r²SCAN+rVV10, the best at each charge that the defect held. A relaxation stops, often at its first step in the second functional, once it is predicted to gain under 4 meV more in the first or 8 meV in the second, and that gain is counted. One that runs out of steps may have up to 50 meV left. The size correction (after Kumagai and Oba) uses a static permittivity of 10.3 to 14.8 by axis.", "The remaining notes are on the crystal's structure and ground state.", "r²SCAN+rVV10 puts Cu's and Ag's filled d levels too high, so such a compound's gap is typically 0.6 to 1.1 eV too narrow, and can close."], "structure": {"cell": {"a": 5.596, "b": 6.492, "c": 16.638}, "sites": [["Cu", "8c", 0.1613, 0.0742, 0.1205], ["P", "8c", 0.1975, 0.7161, 0.4072], ["P", "8c", 0.1959, 0.52, 0.996], ["Se", "8c", 0.0095, 0.7447, 0.6807]], "relaxed_in": "r²SCAN+rVV10", "starting_structure": "a calculated one from the Materials Cloud three-dimensional crystals database, as copied in the data set Massive Atomic Diversity"}, "values": {"host_band_gap_eV": 1.46, "stable_charges": [0, -1], "transition_levels": [{"charges": "0/-1", "above_valence_band_eV": 0.06, "below_conduction_band_eV": 1.4, "kind": "shallow acceptor"}], "formation_energy_with_fermi_level_at_valence_band_top_eV": {"0": 0.92, "-1": 0.98}, "formation_energy_with_fermi_level_in_mid_gap_eV": 0.25, "growth_for_these_energies": {"favours_the_defect": "most", "chemical_potentials_from_elements_at_0_K_eV": {"Cu": -0.47}, "in_equilibrium_with": ["solid Cu₂P₇ from the Materials Project", "solid PSe from the Materials Project"]}, "opposite_growth": {"chemical_potentials_from_elements_at_0_K_eV": {"Cu": -0.23}, "in_equilibrium_with": ["solid Cu₃PSe₄ from the Materials Project", "solid CuP₂ from the Materials Project"], "adds_to_formation_energy_eV": 0.23}}, "ground_state": {"method": "r²SCAN+rVV10", "program": "our DFT code", "energy_above_hull_meV_per_atom": 0, "magnetic_order": "none"}, "notes_on_the_results": {"notes": ["Aligned by the mean electrostatic potential, HSE06's valence-band top lies 0.44 eV below r²SCAN+rVV10's, and its conduction-band bottom 0.15 eV above r²SCAN+rVV10's, whose gap is 0.87 eV with the supercell's settings. Unless it is said below, a deep level stays put while those edges move, so its depth changes by that edge's shift.", "The level (0/−1) is shallow: no deeper state of its hole was found by a search that began in PBEsol, and a hydrogen-like model with a calculated band mass of 0.66 free-electron masses binds it by roughly 0.059 eV.", "At a charge of −1, its 2 nearest P (at first 2.25 Å away) move about 0.1 Å inwards, and its 2 nearest Se (at first 2.40 to 2.45 Å away) move about 0.15 Å outwards.", "With the Fermi level less than 0.48 eV below the conduction-band bottom its energy is below zero, so it would form until it had pushed the Fermi level back."], "on_the_method": {"known_error": "This sort of defect wasn't checked systematically, but donors' levels deeper than 0.1 eV were 0.4 eV from measured ones on average, and anion vacancies' 0.6 eV; formation energies were 0.5 eV off for Schottky and Frenkel pairs, nearly all in halides, and a like calculation of neutral oxygen vacancies was 0.8 eV off."}}, "run_times": {"this_property": ["Our DFT code, r²SCAN single point (32 atoms, 18 k-points): 38 s on 4 vCPUs (Intel Xeon).", "Our DFT code, r²SCAN single point (32 atoms, 72 k-points): 14 s on 16 vCPUs (AMD EPYC).", "Our DFT code, r²SCAN single point with band energies, 3 runs (32 atoms, 40 k-points): from 19 s (bands at 23 k-points) to 37 s (bands at 79 k-points) on 16 vCPUs (AMD EPYC), summing to 80 s.", "Our DFT code, HSE06 single point with band energies (32 atoms, 30 k-points, bands at 4 k-points): 69 min on 32 vCPUs (AMD EPYC).", "Our DFT code, r²SCAN single point with band energies (32 atoms, 36 k-points, bands at 4 k-points): 17 s on 16 vCPUs (AMD EPYC).", "Our DFT code, r²SCAN DFPT Γ-point phonons, permittivity and Born charges with their ground state (32 atoms, 40 k-points, further k-points of its own for the field's response): 4.0 min on 16 vCPUs (AMD EPYC).", "pydefect, finite-size charge corrections, 10 runs: 2 to 3 s each on 4 vCPUs (AMD EPYC), summing to 27 s.", "Its runs, timed or not, include those on the perfect crystal, and any on an element, but not those behind its hull of competing phases."]}}